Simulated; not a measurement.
{"formula": "U2Ru3Be", "space_group": "R-3m", "property": "optical response and colour of a metal", "method": {"name": "r²SCAN", "program": "dft", "known_error": "In our tests on 21 metals, its reflectance near 633 nm missed the measured one by 4 percentage points in the median, but by 19 to 28 in copper, TiN and AuAl₂, and in an earlier test by 38 in VN."}, "notes": ["The spectrum is that of independent particles, without local fields or spin–orbit coupling. The free electrons' damping isn't calculated, but taken as 0.1 eV. The transitions between bands are smeared by 0.1 eV, and their lifetimes, which would smooth peaks and dips, are left out.", "A reflectance is a flat surface's at normal incidence, and the colour is that of its mirror reflection in daylight. They and ε are means over polarisations. The film is free-standing and has that mean ε, and the sunlight is AM1.5G. The sphere is far smaller than the wavelength, and a value for a range is a mean over photon energy.", "These are the figures of the magnetic order that is given, and can change much with that order. The plasma energy and colour can be far off if the moments are false. Correlation, which makes the electrons of a narrow f band heavier, is left out, so the real plasma energies are probably lower. r²SCAN misplaces the f levels of uranium, so the transitions from or to them are unreliable.", "The lowest plasmon is taken as the first energy at which ε₁ rises through zero with an ε₂ under 2, or under 5 if that zero is sharp. The strongest peak of energy loss can lie far higher. Over 8 eV ε₁ often grazes zero, so the plasmon can be many eV wide, and another zero could have counted. Its energy hasn't been tested against measurement.", "The remaining notes are on the crystal's structure and ground state.", "A partly filled 5f shell has several states in r²SCAN, and a calculation can end in one that is up to 0.1 eV per atom above the lowest, with another gap and another ranking of the magnetic orders. In our tests, r²SCAN's volumes for metals with moments on uranium ran from 4% too small to 7% too large.", "DFT can miss strong correlation in the 5f bands of uranium, so the real states at the Fermi level may be quite different.", "r²SCAN can give a metal moments that are too large, or that the real one lacks, and can choose the wrong order."], "caution": "The crystal's structure or ground state is in some doubt; see the notes after the results.", "values": {"unscreened_plasma_energy_of_free_electrons_eV": 3.27, "least_unscreened_plasma_energy_over_polarisations_eV": 2.76, "polarisation_of_plasmon_and_onset": "along c", "lowest_plasmon_eV": 15.2, "interband_onset_eV": null, "reflectance_percent": {"450 nm": 61, "550 nm": 65, "633 nm": 64, "650 nm": 64}, "permittivity_at_633_nm": {"ε1": -0.98, "ε2": 40}, "interband_ε2": {"0.5 eV": 95, "0.75 eV": 73, "1 eV": 68, "1.25 eV": 61, "1.5 eV": 49, "2 eV": 39, "3 eV": 25, "5 eV": 12}, "plasmonic_quality_−ε1/ε2_at_633_nm": 0.02, "colour_CIELAB": {"L*": 84, "a*": -1, "b*": 2, "C*": 3}, "sunlight_absorbed_by_an_opaque_piece_percent": 34, "daylight_through_a_10_nm_film_percent": 11, "width_of_hyperbolic_range_eV": 0.0, "absorption_of_a_small_sphere_in_water_um2_per_um3": {"400 to 700 nm": 8.7, "700 to 1350 nm": 2.7}, "mean_interband_ε2_from_800_to_2500_nm": 67}, "structure": {"cell": {"a": 5.531, "c": 10.744}, "sites": [["U", "6c", 0, 0, 0.3695], ["Ru", "9d", 0.5, 0, 0.5], ["Be", "3a", 0, 0, 0]], "relaxed_in": "r²SCAN", "starting_structure": "a calculated one from the Alexandria database"}, "ground_state": {"method": "r²SCAN", "program": "dft", "energy_above_hull_meV_per_atom": 16, "magnetic_order": "ferromagnetic"}, "notes_on_the_results": {"notes": ["The DFT code found the electrons' ground state again for the spectrum, with its own PAW datasets, at the structure that an earlier build had relaxed. The spectrum's ε₁ includes, at each photon energy, the part from the empty bands above those that are summed, and from the atoms' cores where their datasets allow that.", "The free electrons' plasma energy is 3.27 eV (2.8 across c and 4.1 along c). The plasmon is given for light polarised along c, where the crystal conducts best. That polarisation's ε₁ first rises through zero at 0.61 eV, but with an ε₂ of 108 that is too damped to count as a plasmon. The lowest zero that is sharp, or has little loss, is the plasmon at 15.20 eV.", "For light polarised along c, the ε₂ of the transitions between bands is already over 1 at 0.3 eV, the lowest energy that is looked at, so no onset is given. A clear window, in which it stays under 1 just above the plasmon, is looked for only where the plasmon lies under 5 eV.", "At 633 nm, by axis, ε is 1.6 + 36i across c and −6.2 + 46i along c. Depending on the polarisation, it reflects 62% across c and 68% along c, a contrast of 6 points.", "The absorption of a small sphere of it in water has no strong, clear peak between 0.5 and 5 eV, but rises to 41 μm² per μm³ by 5 eV. The sphere's plasmon needs ε₁ near −3.5 and a small ε₂.", "From 1.62 eV to 2.10 eV, ε₁ is negative for one polarisation and positive for another, and that is the widest of several such stretches. But to count as hyperbolic it has to be larger in size than ε₂ in both, and no such range is 0.05 eV wide. Within that stretch it comes nearest at 1.76 eV, where ε is 3.2 + 37i across c and −6.1 + 55i along c.", "The remaining notes are on the crystal's structure and ground state.", "The ground state's moments on uranium are the spins alone, without the orbital moments that spin–orbit coupling brings. The real moments on uranium, and their order, may be quite different, and in many such metals they vanish."]}, "run_times": {"this_property": ["r²SCAN single point with independent-particle optics (6 atoms, 12×12×12 k-mesh, 72 empty bands, k·p interpolation between the k-points, spin-polarised): 58 s on 16 vCPUs (Intel Xeon)."]}}